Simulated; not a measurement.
{"formula": "Y2Pt4In3Ge", "space_group": "P-4m2", "property": "electric field gradients and quadrupole couplings", "method": {"name": "r²SCAN", "program": "dft", "known_error": "These runs use's own PAW data, which differ from the ground state's."}, "notes": ["The gradients are for atoms at rest. Vzz is the tensor's principal value of largest size. A coupling is the size of eQVzz/h, for the isotope's tabulated quadrupole moment Q (Stone, IAEA, INDC(NDS)-0833, 2021). A site's number counts its element's sites in the structure's order.", "Spin–orbit coupling is left out, which can move the gradients at and beside Pt and In. In our tests it moved some heavy elements' by next to nothing, and Bi's in Bi₂Se₃ by over half."], "caution": "Some of these results are doubtful; see the notes after them.", "structure": {"cell": {"a": 4.159, "c": 11.975}, "sites": [["Y", "2g", 0, 0.5, 0.2719], ["Pt", "1a", 0, 0, 0], ["Pt", "1b", 0.5, 0.5, 0], ["Pt", "2g", 0, 0.5, 0.6433], ["In", "1c", 0.5, 0.5, 0.5], ["In", "2g", 0, 0.5, 0.8614], ["Ge", "1d", 0, 0, 0.5]], "relaxed_in": "r²SCAN", "starting_structure": "a guess, made by putting other elements into a known structure and scaling its cell"}, "values": {"sites": {"Y": {"Vzz_1e21_V_per_m2": 8.37, "asymmetry": 0.19}, "Pt1": {"Vzz_1e21_V_per_m2": 10.8, "asymmetry": 0.0, "Vzz_axis": "along c"}, "Pt2": {"Vzz_1e21_V_per_m2": 10.7, "asymmetry": 0.0, "Vzz_axis": "along c"}, "Pt3": {"Vzz_1e21_V_per_m2": -7.08, "asymmetry": 0.43, "Vzz_axis": "along c (towards a neighbouring In)"}, "In1": {"Vzz_1e21_V_per_m2": -12.4, "asymmetry": 0.0, "isotope": "115In", "quadrupole_coupling_size_MHz": 232, "highest_NQR_line_MHz": 38.6}, "In2": {"Vzz_1e21_V_per_m2": -12.4, "asymmetry": 0.04, "isotope": "115In", "quadrupole_coupling_size_MHz": 232, "highest_NQR_line_MHz": 38.6}, "Ge": {"Vzz_1e21_V_per_m2": -3.32, "asymmetry": 0.0, "isotope": "73Ge", "quadrupole_coupling_size_MHz": 15.7, "highest_NQR_line_MHz": 2.62}}}, "ground_state": {"method": "r²SCAN", "program": "dft", "energy_above_hull_meV_per_atom": 203, "magnetic_order": "none"}, "notes_on_the_results": {"notes": ["By Löwdin's projections in the DFT code, Pt1's d orbitals hold 9.08 electrons, and dxy + dx²−y² − (dxz + dyz)/2 − dz² is −0.02, with z along the axis of Vzz; Pt2's d orbitals hold 9.07 electrons, and dxy + dx²−y² − (dxz + dyz)/2 − dz² is −0.02, with z along the axis of Vzz; Pt3's d orbitals hold 9.06 electrons, and dxy + dx²−y² − (dxz + dyz)/2 − dz² is −0.01, with z along the axis of Vzz. These counts move charge from anions to cations, so they compare only between sites with like neighbours, and to about 0.03 electron. A positive imbalance makes Vzz more positive, but uneven p orbitals, which aren't counted, often outweigh it.", "The gradient at Pt1, Pt2 and Pt3 is what is left of large parts that cancel.", "At Y, In1, In2 and Ge, a coarser mesh of k-points may change the gradient by up to a quarter, or by 0.04 × 10²¹ V/m² where it is small.", "We haven't compared a gradient at Pt1, Pt2 and Pt3 with measurement, so the known error doesn't cover it.", "The remaining notes are on the crystal's structure and ground state.", "The crystal's relaxation moved far from the starting structure."]}, "run_times": {"this_property": ["r²SCAN single point with electric field gradients (10 atoms, 1,960 k-points): 1.9 min on 4 vCPUs (Intel Xeon).", "r²SCAN single point with electric field gradients on a coarser k-mesh as a check (10 atoms, 968 k-points): 87 s on 4 vCPUs (Intel Xeon).", "r²SCAN single point (10 atoms, 432 k-points): 35 s on 4 vCPUs (AMD EPYC).", "Together these used 16 vCPU-minutes."]}}